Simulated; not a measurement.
{"formula": "Ba2MgBi2", "space_group": "Cmc2_1", "property": "electronic permittivity and Born charges", "method": {"name": "HSE06 perturbation theory, with the ions held, on the structure from r²SCAN+rVV10", "program": "dft", "known_error": "In our tests of HSE06 on 19 crystals without moments, the electronic permittivity was typically 2% from the measured one, and at worst 35% too low."}, "notes": ["The structure's stability wasn't tested in HSE06.", "The remaining notes are on the crystal's structure and ground state.", "The ground state's two gaps alone don't show whether spin–orbit coupling has inverted the bands.", "Without spin–orbit coupling, the gap in r²SCAN+rVV10 of a compound of Pb, Bi or Po can be far wider than the real one, as it is in PbTe and Bi₂Te₃.", "With spin–orbit coupling a gap in r²SCAN+rVV10 is usually too narrow, unless the bands are inverted, so it needn't be nearer the real one than the gap without."], "caution": "Some of these results are doubtful; see the notes after them.", "values": {"electronic_permittivity": null, "refractive_index": null, "principal_refractive_indices": null, "birefringence": null, "reflectance_below_the_gap": null, "electronic_polarisability_Å3_per_formula_unit": null, "electronic_permittivity_tensor": null, "born_charges_e": null}, "structure": {"cell": {"a": 4.996, "b": 18.659, "c": 8.538}, "sites": [["Ba", "4a", 0, 0.0325, 0], ["Ba", "4a", 0, 0.205, 0.3254], ["Mg", "4a", 0, 0.4076, 0.148], ["Bi", "4a", 0, 0.1686, 0.7278], ["Bi", "4a", 0, 0.4372, 0.7929]], "relaxed_in": "r²SCAN+rVV10", "starting_structure": "a calculated one from the Open Quantum Materials Database"}, "ground_state": {"method": "r²SCAN+rVV10", "program": "dft", "energy_above_hull_meV_per_atom": 0, "magnetic_order": "none"}, "notes_on_the_results": {"notes": ["Those differ slightly, which adds to the error of any difference between the runs, and can by itself fail a check.", "The numbers that follow are only as calculated, and are too unsure to count as results. The response to a field didn't converge with the k-points of our usual mesh, and no finer one was run.", "Electronic permittivity ε∞, with the ions held: 9.69 along a, 9.16 along b and 9.43 along c, with a mean of 9.43. Well below the gap and above the vibrations, the mean gives a refractive index of 3.070, and the birefringence is 0.086.", "Born charges in e, as means over directions: Ba1 +2.06 (principal values +1.36, +2.30 and +2.52), Ba2 +2.48 (principal values +1.61, +2.35 and +3.48), Mg +1.76 (principal values +1.46, +1.70 and +2.12), Bi1 −3.13 (principal values −3.49, −3.17 and −2.74), Bi2 −3.17 (principal values −3.45, −3.28 and −2.77).", "Where the gap without exact exchange is narrow or closed, as it is here, HSE06's electronic permittivity can be far off.", "Spin–orbit coupling may invert the bands, and these values, which leave it out, could then be far off."]}, "run_times": {"this_property": ["HSE06 single point (10 atoms, 24 k-points): 19 s on 16 vCPUs (AMD EPYC).", "HSE06 DFPT permittivity and Born charges with their ground state (10 atoms, 24 k-points): 23 min on 32 vCPUs (Intel Xeon).", "r²SCAN DFPT permittivity and Born charges with their ground state (10 atoms, 24 k-points): 1.9 min on 16 vCPUs (Intel Xeon).", "r²SCAN DFPT permittivity and Born charges with their ground state (10 atoms, 60 k-points, 540-point k-mesh for the density and further k-points of its own for the field's response): 2.7 min on 16 vCPUs (AMD EPYC).", "Together these used 13 vCPU-hours."]}}